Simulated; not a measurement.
{"formula": "DyZn5Al3", "space_group": "I4/mmm", "property": "optical response and colour of a metal", "method": {"name": "r²SCAN", "program": "our DFT code", "known_error": "In our tests on 21 metals, its reflectance near 633 nm missed the measured one by 4 percentage points in the median, but by 19 to 28 in copper, TiN and AuAl₂, and in an earlier test by 38 in VN."}, "notes": ["The spectrum is that of independent particles, without local fields or spin–orbit coupling. The free electrons' damping isn't calculated, but taken as 0.1 eV. The transitions between bands are smeared by 0.1 eV, and their lifetimes, which would smooth peaks and dips, are left out.", "A reflectance is a flat surface's at normal incidence, and the colour is that of its mirror reflection in daylight. They and ε are means over polarisations. The film is free-standing and has that mean ε, and the sunlight is AM1.5G. The sphere is far smaller than the wavelength, and a value for a range is a mean over photon energy. The dip is the lowest clear local minimum from 390 to 750 nm, and its place is only rough.", "The 4f electrons of Dy are held in the core, so every transition from or to them is missing.", "The lowest plasmon is taken as the first energy at which ε₁ rises through zero with an ε₂ under 2, or under 5 if that zero is sharp. The strongest peak of energy loss can lie far higher. Over 8 eV ε₁ often grazes zero, so the plasmon can be many eV wide, and another zero could have counted. Its energy hasn't been tested against measurement.", "The remaining notes are on the crystal's structure and ground state.", "Dy is calculated as trivalent, with its 4f electrons held in the core, so their moment and levels are left out. Its PAW file is pslibrary's, regenerated with an added f projector that was set by agreement with VASP."], "values": {"unscreened_plasma_energy_of_free_electrons_eV": 3.41, "least_unscreened_plasma_energy_over_polarisations_eV": 3.16, "polarisation_of_plasmon_and_onset": "along c", "lowest_plasmon_eV": 14.02, "interband_onset_eV": null, "reflectance_percent": {"450 nm": 69, "550 nm": 66, "633 nm": 69, "650 nm": 69}, "permittivity_at_633_nm": {"ε1": -12, "ε2": 34}, "dip_in_reflectance": {"wavelength_nm": 540, "reflectance_percent": 66}, "interband_ε2": {"0.5 eV": 107, "0.75 eV": 75, "1 eV": 65, "1.25 eV": 57, "1.5 eV": 51, "2 eV": 33, "3 eV": 19, "5 eV": 5.2}, "plasmonic_quality_−ε1/ε2_at_633_nm": 0.36, "colour_CIELAB": {"L*": 86, "a*": 1, "b*": -1, "C*": 2}, "sunlight_absorbed_by_an_opaque_piece_percent": 30, "daylight_through_a_10_nm_film_percent": 12, "width_of_hyperbolic_range_eV": 0.0, "absorption_of_a_small_sphere_in_water_um2_per_um3": {"400 to 700 nm": 8.9, "700 to 1350 nm": 2.6}, "mean_interband_ε2_from_800_to_2500_nm": 68}, "structure": {"cell": {"a": 8.483, "c": 16.402}, "sites": [["Dy", "4c", 0, 0.5, 0], ["Dy", "4e", 0, 0, 0.2198], ["Zn", "8h", 0.3474, 0.3474, 0], ["Zn", "16m", 0.1631, 0.1631, 0.0791], ["Zn", "16n", 0, 0.3491, 0.1733], ["Al", "8f", 0.25, 0.25, 0.25], ["Al", "16n", 0, 0.2327, 0.3618]], "relaxed_in": "r²SCAN", "starting_structure": "a calculated one from the Open Quantum Materials Database"}, "ground_state": {"method": "r²SCAN", "program": "our DFT code", "energy_above_hull_meV_per_atom": 14, "magnetic_order_without_4f_moments": "none"}, "notes_on_the_results": {"notes": ["The free electrons' plasma energy is 3.41 eV (3.2 across c and 3.9 along c). The plasmon is given for light polarised along c, where the crystal conducts best. That polarisation's ε₁ first rises through zero at 0.75 eV, but with an ε₂ of 85 that is too damped to count as a plasmon. The lowest zero that is sharp, or has little loss, is the plasmon at 14.02 eV.", "For light polarised along c, the ε₂ of the transitions between bands is already over 1 at 0.3 eV, the lowest energy that is looked at, so no onset is given. A clear window, in which it stays under 1 just above the plasmon, is looked for only where the plasmon lies under 5 eV.", "At 633 nm, depending on the polarisation, it reflects 68% across c and 71% along c, a contrast of 3 points.", "The absorption of a small sphere of it in water has no strong, clear peak between 0.5 and 5 eV, but rises to 60 μm² per μm³ by 5 eV. The sphere's plasmon needs ε₁ near −3.5 and a small ε₂.", "From 0.90 eV to 1.52 eV, ε₁ is negative for one polarisation and positive for another. But to count as hyperbolic it has to be larger in size than ε₂ in both, and no such range is 0.05 eV wide. Within that stretch it comes nearest at 1.08 eV, where ε is 3.4 + 57i across c and −8.8 + 75i along c."]}, "run_times": {"this_property": ["Our DFT code, r²SCAN single point with independent-particle optics (36 atoms, 5×5×5 k-mesh, 356 bands, k·p interpolation between the k-points): 85 s on 16 vCPUs (AMD EPYC)."]}}